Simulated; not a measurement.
{"formula": "CaAgSb", "space_group": "Pnma", "property": "effective masses", "method": {"name": "r²SCAN without spin–orbit coupling or phonons, as the bare bands' conductivity masses, averaged over each edge's carriers at 300 K", "program": "The DFT code and BoltzTraP2 26.3.1"}, "notes": ["A carrier's mass is the harmonic mean over directions.", "The distance to the next band is the least at one k-point, among the states within 0.1 eV of the edge.", "Spin–orbit coupling on its heavy atoms can change the masses markedly.", "Coordinates of k are in the reciprocal axes of the conventional cell.", "The remaining notes are on the crystal's structure and ground state.", "A real form can lie above another if it is made at high pressure or temperature. DFT can also misrank two forms, as r²SCAN puts rutile above anatase, and hcp Co above bcc."], "caution": "Some of these results are doubtful; see the notes after them.", "structure": {"cell": {"a": 7.713, "b": 4.586, "c": 8.47}, "sites": [["Ca", "4c", 0.0223, 0.25, 0.1932], ["Ag", "4c", 0.1382, 0.25, 0.5634], ["Sb", "4c", 0.2566, 0.25, 0.8847]], "relaxed_in": "r²SCAN", "starting_structure": "a measured one from the Crystallography Open Database"}, "values": {"electron_mass_mₑ": 0.49, "electron_masses_by_direction_mₑ": {"along c": 0.31, "along b": 0.48, "along a": 1.3}, "electron_density_of_states_mass_mₑ": 1.1, "effective_density_of_conduction_states_at_300_K_per_cm3": 2.7e+19, "conduction_bottom_at": "zone-boundary point k = (0, 0.5, 0.5)", "distance_to_the_next_conduction_band_eV": 0.0, "hole_mass_mₑ": 0.16, "hole_masses_by_direction_mₑ": {"along b": 0.08, "along c": 0.24, "along a": 0.63}, "hole_density_of_states_mass_mₑ": 0.21, "effective_density_of_valence_states_at_300_K_per_cm3": 2.5e+18, "valence_top_at": "Γ", "distance_to_the_next_valence_band_eV": 0.26}, "measured": ["The measured hole mass is 0.5 mₑ, a density-of-states mass, assuming a single parabolic band, at 323 K, from Seebeck and Hall measurements, on a polycrystal (Shawon et al., Chemistry of Materials, 2024).", "A mass that is measured cold, with few carriers, is for the band's edge, and in a polar crystal is raised by phonons, unless it has been corrected for that. A light band usually flattens away from its edge, so a mean over warm carriers is somewhat heavier.", "Measured: hole mass 0.5 m_e (polycrystal, 323 K, Seebeck and Hall data)."], "ground_state": {"method": "r²SCAN", "program": "dft", "energy_above_hull_meV_per_atom": 7, "magnetic_order": "none"}, "notes_on_the_results": {"notes": ["Two bands meet at the conduction bottom.", "The gap of these bands, 0.18 eV, is well under HSE06's with spin–orbit coupling, 0.32, so a light band's mass is probably too light.", "The remaining notes are on the crystal's structure and ground state.", "The crystal lies 7 meV per atom above another structure of this formula, one built by analogy with a form of CaAgAs, in space group P-62m.", "In r²SCAN, a gap as narrow as this crystal's is often half the real one, or less."], "on_the_method": {"known_error": "These bands' gap is far from HSE06's, which our tests don't cover, and a light band's mass can then be off by a factor of two or more."}}, "run_times": {"this_property": ["r²SCAN single point with band energies (12 atoms, 90 k-points, bands at 45 k-points): 29 s on 4 vCPUs (AMD EPYC).", "r²SCAN single point with band energies, 5 runs (12 atoms, 90 k-points): from 14 s (bands at 214 k-points) to 18 s (bands at 320 k-points) on 16 vCPUs (AMD EPYC), summing to 80 s.", "BoltzTraP2, band interpolation and Boltzmann transport (12 atoms, 4 bands, 734 irreducible k-points): 26 s on 4 vCPUs (AMD EPYC).", "Together these used 25 vCPU-minutes."]}}